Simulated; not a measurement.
{"formula": "Na2MoO4", "space_group": "Fddd", "property": "relaxed structure and formation energy", "method": {"name": "r²SCAN", "program": "dft", "known_error": "On oxides and halides in our tests, it missed measured formation enthalpies by 0.07 eV per atom and volumes by 1% on average. Its competing phases and elements may have used one too. Put on one zero, their energies agreed within 0.13 meV per atom in nine of ten, but about one magnetic run in fifty ended in another state."}, "notes": ["A learned potential took the relaxation's first steps, and DFT finished it. No distortion of lower symmetry was looked for, except any that an order of spins or orbitals brings, so the crystal may be unstable against one.", "The hull is built from a list of measured and predicted phases of these elements, in the same method. Most of those were relaxed by a learned potential and then loosely by DFT, which in a few left the potential's cell as it was.", "In our tests the cohesive energies of 22 transition metals missed by 0.4 eV per atom on average, and a compound carries its elements' errors in proportion.", "The formation energy is relative to bcc Na, bcc Mo and O₂ molecules.", "A real form can lie above another if it is made at high pressure or temperature. DFT can also misrank two forms, as r²SCAN puts rutile above anatase, and hcp Co above bcc.", "In a wide-gap oxide of Ti, V, Nb, Ta, Mo or W, the gap in r²SCAN is typically 0 to 15% below the measured edge of absorption, by our tests."], "structure": {"origin_choice": 2, "cell": {"a": 6.388, "b": 10.332, "c": 12.662}, "sites": [["Na", "16f", 0.125, 0.444, 0.125], ["Mo", "8a", 0.125, 0.125, 0.125], ["O", "32h", 0.0322, 0.2708, 0.4524]], "relaxed_in": "r²SCAN", "before_relaxation": {"source": "a calculated one from the Materials Project", "space_group": "Fddd", "origin_choice": 2, "cell": {"a": 6.35, "b": 10.287, "c": 12.639}, "sites": [["Na", "16f", 0.125, 0.444, 0.125], ["Mo", "8a", 0.125, 0.125, 0.125], ["O", "32h", 0.033, 0.2703, 0.4525]]}}, "values": {"formation_energy_eV_per_atom": -2.202, "energy_above_hull_meV_per_atom": 37, "cohesive_energy_eV_per_atom": 4.94, "band_gap_eV": 4.57, "gap_is_direct": false, "least_direct_gap_eV": 4.59, "density_g_per_cm3": 3.27, "volume_Å3_per_atom": 14.92, "magnetic_order": "none", "dimensions_of_bonding": 3, "is_polar": false, "nearest_neighbours_Å": {"Mo–O": 1.77, "Na–O": 2.29}, "neighbours": {"Na": "6 O (2 at 2.29, 2 at 2.53 and 2 at 2.63 Å) [distorted NaO₆ trigonal prism]", "Mo": "4 O at 1.77 Å [MoO₄ tetrahedron, angles 105 to 113°]", "O": "1 Mo at 1.77 Å and 3 Na (1 at 2.29, 1 at 2.53 and 1 at 2.63 Å)"}, "shortest_distances_of_other_pairs_Å": {"Na–Mo": 3.3, "Na–Na": 3.5}, "lowest_mixture_of_other_formulas": [{"formula": "Na2Mo2O7", "space_group": "Cmce", "share_of_atoms": 0.524, "formation_energy_eV_per_atom": -2.205, "structure_is_from": "the Materials Project"}, {"formula": "Na4MoO5", "space_group": "P-1", "share_of_atoms": 0.476, "formation_energy_eV_per_atom": -2.061}], "energy_above_that_mixture_meV_per_atom": -66}, "measured": ["Measured on Na2MoO4 (Fd-3m): density 3.5 g/cm³.", "Measured on Na2MoO4 (cubic, H1_1 type, Fd-3m): density 3.6 g/cm³.", "Measured on Na2MoO4 (Fd-3m): formation enthalpy -1466 kJ/mol (298 K).", "Measured on Na2MoO4 (Fd-3m): formation enthalpy -368 kcal/mol (298 K).", "Measured on Na2MoO4 (Fd-3m): formation enthalpy -364 kcal/mol, or -2.25 eV/atom (298 K).", "Measured on Na2MoO4 (Fd-3m): optical gap 4.57 eV (absorption edge from [F(R)hv]^2 plot, UV-Vis diffuse reflectance).", "Measured on Na2MoO4 (Fd-3m): volume 13.50 Å³/atom (298 K, diffraction)."], "notes_on_the_results": {"notes": ["Through its 6 O, Na shares edges with 4 Na and 1 Mo, and corners with 4 Na (Na–O–Na 126°) and 4 Mo. Through its 4 O, Mo shares edges with 2 Na, and corners with 8 Na.", "The crystal lies 37 meV per atom above another structure of this formula, a measured one (COD 2240655) in space group Fd-3m. That structure has a formation energy of −2.239 eV per atom and 13.2 Å³ per atom, and is listed with 14 atoms in its primitive cell. On its own mesh of k-points, that structure's gap is 4.9 eV in r²SCAN.", "The relaxed crystal is itself among the listed phases, one from the Materials Project, and the Materials Project or the COD lists a sample in its space group.", "No moments survive from a start with parallel spins.", "The band gap is indirect, from a point near k = (0, 0.27, 0) to Γ. At their nearest, the two edges' k-points lie 0.17 Å⁻¹ apart. The least direct gap lies at Γ. Here k is in the reciprocal axes of the conventional cell."]}, "run_times": {"relaxation_and_ground_state": ["r²SCAN single point, 2 runs (14 atoms): 7 s (45 k-points, spin-polarised) and 12 s (180 k-points) on 4 vCPUs (Intel Xeon).", "r²SCAN relaxation (14 atoms, 45 k-points, 6 steps): 17 s on 4 vCPUs (AMD EPYC 7R43).", "r²SCAN single point with band energies, 2 runs (14 atoms, 45 k-points): 7 s (bands at 11 k-points) and 8 s (bands at 60 k-points) on 4 vCPUs (Intel Xeon).", "Together these used 3.4 vCPU-minutes."]}}